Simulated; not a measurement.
{"title": "First ligand exchange, on amorphous Ta₂O₅ with 4.7 OH per nm²: AlMe₃ monomer binds at O–H and loses Me as CH₄", "sort": "first ligand exchange", "process": "Steps of this sort occur in a precursor's half-cycle of atomic layer deposition. These molecules and this surface are one of many combinations that were calculated for comparison, and need not be a working process.", "equation": "O–H* + AlMe₃ → O–AlMe₂* + CH₄", "notation": "A star marks what is bound to the surface. Me is methyl. AlMe₃ arrives as a monomer. Such compounds can form dimers or chains, and the energies leave out what it takes to part those.", "surface": "amorphous Ta₂O₅ with 4.7 OH per nm²", "molecules": ["AlMe₃, trimethylaluminium (TMA)", "CH₄, methane"], "series": [{"series": "on several surfaces: AlMe₃ monomer binds at X–H and loses Me as CH₄", "what_changes": "the surface", "here": "amorphous Ta₂O₅ with 4.7 OH per nm²"}, {"series": "on amorphous Ta₂O₅ with 4.7 OH per nm²: AlL₃ binds at O–H and loses L as HL", "what_changes": "the ligand L", "here": "Me (monomer)"}, {"series": "on amorphous Ta₂O₅ with 4.7 OH per nm²: a precursor of Al binds at O–H and loses Me as CH₄", "what_changes": "the rest of the precursor", "here": "AlMe₃ monomer"}, {"series": "on amorphous Ta₂O₅ with 4.7 OH per nm²: AlMe₃ monomer loses one Me after another, the first as it arrives from the gas", "what_changes": "the number of ligands already lost", "here": 0}], "method": {"slab": "The slab was cut from a glass that the learned potential PET-MAD-S 1.6 quenched from the melt, and that r²SCAN+rVV10 relaxed to zero stress. Its lower part is held, and carries three split water molecules. That potential placed the water, and annealed the slab, and r²SCAN+rVV10 then chose among several forms. This is one patch of 1.3 nm² of one glass, whose sites differ from each other and from other patches'. For this record DFT relaxed all but the 49 held atoms of the slab's 102 (Ta₂₄H₁₂O₆₆), in a periodic cell of 11.13 by 11.42 Å at 92° (1.27 nm²) that is 27.5 Å high.", "dft": "Plane-wave PAW DFT in our DFT code, with a cutoff of 540 eV (around which the plane waves fade out), the Γ point alone, Gaussian smearing of 0.01 eV and a dipole correction. Each gas is one molecule in a box, at the same cutoff. Structures were converged on r²SCAN+rVV10's own forces, to 0.03 eV/Å unless a doubt says otherwise, by our optimiser, in which a learned potential only chooses the next point. Each energy is then a single point with a search for lower electronic states, magnetic ones included. The values in HSE06-D3(BJ), rev-vdW-DF2, RPBE and ωB97M-V are such single points on r²SCAN+rVV10's structures, and not those methods' own minima or saddles. RPBE has no dispersion term, so can put a state that dispersion binds, as it does a large adsorbed molecule, far too high.", "search": "Paths were searched with the potential PET-MAD (PET-MAD-S 1.6, learned from r²SCAN without spin), with D3(BJ) added. From 32 choices of reacting atoms it relaxed 224 poses with the bonds half made, tried to climb from 32 of them to saddles, and drove the bonds from 20 other starts, and found 45 paths, repeats included. The choices were of these sorts: at an OH bonded to one Ta, with that group's own hydrogen; at an OH bonded to two Ta, with that group's own hydrogen; at an OH bonded to one Ta, with the proton of a neighbour, an OH bonded to one Ta; at an OH bonded to one Ta, with the proton of a neighbour, an OH bonded to two Ta; at an OH bonded to two Ta, with the proton of a neighbour, an OH bonded to one Ta; at an OH bonded to two Ta, with that group's own hydrogen, from a start that also touches an O atom bonded to two Ta; at an OH bonded to two Ta, with that group's own hydrogen, from a start that also touches an OH bonded to one Ta; at an OH bonded to one Ta, with that group's own hydrogen, from a start that also touches an OH bonded to two Ta; and 1 more. A second learned potential made 192 further searches for saddles and relaxed 200 poses of the adsorbed gas. The path that is given began as the second potential's proposal. 7 of the lowest paths were then tried in DFT. The record gives one that runs downhill from the gas if there is one, and otherwise the lowest, preferring those without side reactions. Each saddle has a negative curvature in DFT, and was followed down on both sides. A lower path, or another reaction altogether, may exist. Any barrier between the gas and the path's start wasn't searched for in DFT.", "zero_point_terms": "They are harmonic, from the vibrations of 19 atoms at and around the reacting bonds, with all the others held. Each is for r²SCAN+rVV10's own states, and needn't suit a method whose value is between others.", "warnings": "The optimiser's points go through the program's interface for dynamics, which can warn of a trajectory's energy whenever the search jumps to an unrelated structure. A real change of electronic state at a given structure shows against its single point, and is then listed as a doubt."}, "known_errors": ["This sort of step missed our check against measurements. Against 4 measured apparent activation energies, of silanes with silica's OH and of water with Al–CH₃, with zero-point terms added, r²SCAN+rVV10 was off by 0.27 eV on average (31% of their mean size), and too low in 2. On the same structures the error was 0.26 eV (30%) in HSE06-D3(BJ), 0.28 eV (33%) in rev-vdW-DF2, 0.48 eV (56%) in RPBE. Of 5 differences over 0.3 eV between those cases, r²SCAN+rVV10 had the right sign in 3, and was off by 0.45 eV (55%) on average. One reference was measured in supercritical CO₂, and one is our slope through two measured rates. No barrier of a metal precursor, or on a nitride, was checked. As a rough test of energies, one molecule's ligand exchanges in r²SCAN+rVV10 released this share of a whole cycle's measured heat, which includes the film's condensation: 72% for Al₂O₃.", "In 97 random steps of this kind, searched with one potential, a second search with twice the tries found a path more than 0.1 eV lower, or one with no barrier, in 16, where barriers averaged 0.9 eV. Three slower ones hadn't ended, and neither search can find a mechanism that wasn't among its routes.", "On our structures, mostly of non-metals, VASP's single points repeated 133 of r²SCAN+rVV10's barriers to 0.008 eV on average (1% of their mean size), and 159 reaction energies to 0.012 eV (1%). A finer k-mesh moved such values by under 0.01 eV on average (under 1%), and by 0.17 eV at most.", "Energies are electronic ones, extrapolated to no smearing, with no zero-point, thermal or entropy terms and no spin–orbit coupling. They hold for this slab and coverage, and the slab's size wasn't varied for this case."], "reacting_bonds": {"site_and_mechanism": "at an OH bonded to one Ta, with the proton of a neighbour, an OH bonded to two Ta", "bonds_to_form": ["H102–C108", "Al103–O100"], "bonds_to_break": ["O84–H102", "Al103–C108"]}, "outcome": "One saddle was found on the path.", "values": [{"quantity": "barrier", "definition": "The energy of the saddle less that of the adsorbed complex. The path itself starts 0.08 eV above the latter, and no barrier between those two was calculated.", "eV": {"r²SCAN+rVV10": 0.24, "HSE06-D3(BJ)": 0.42, "rev-vdW-DF2": 0.17, "RPBE": 0.09, "ωB97M-V": 0.43}, "agreement": "The slab's 4 methods with dispersion span 0.26 eV, or 108% of r²SCAN+rVV10's value.", "zero_point_term_to_add_eV": {"r²SCAN+rVV10": -0.07}}, {"quantity": "saddle's energy from the gas", "definition": "The energy of the saddle less that of the reactants apart. It's negative where the saddle lies below the gas's level.", "eV": {"r²SCAN+rVV10": -1.5, "HSE06-D3(BJ)": -1.47, "rev-vdW-DF2": -1.3, "RPBE": -0.4, "ωB97M-V": -1.3}, "agreement": "The slab's 4 methods with dispersion agree on the sign, and span 0.20 eV, or 13% of r²SCAN+rVV10's value. RPBE, without dispersion, has the same sign as r²SCAN+rVV10.", "zero_point_term_to_add_eV": {"r²SCAN+rVV10": -0.02}}, {"quantity": "reverse barrier", "definition": "The energy of the saddle less that of the path's end.", "eV": {"r²SCAN+rVV10": 1.61, "HSE06-D3(BJ)": 1.66, "rev-vdW-DF2": 1.58, "RPBE": 1.53, "ωB97M-V": 1.76}, "agreement": "The slab's 4 methods with dispersion span 0.18 eV, or 11% of r²SCAN+rVV10's value.", "zero_point_term_to_add_eV": {"r²SCAN+rVV10": -0.11}}, {"quantity": "adsorption energy", "definition": "The energy of the adsorbed complex less that of the reactants apart. It's negative where the gas binds, before it reacts. Only places near the reacting sites were searched.", "eV": {"r²SCAN+rVV10": -1.75, "HSE06-D3(BJ)": -1.89, "rev-vdW-DF2": -1.47, "RPBE": -0.49, "ωB97M-V": -1.74}, "agreement": "The slab's 4 methods with dispersion agree on the sign, and span 0.42 eV, or 24% of r²SCAN+rVV10's value. RPBE, without dispersion, has the same sign as r²SCAN+rVV10.", "zero_point_term_to_add_eV": {"r²SCAN+rVV10": 0.05}}, {"quantity": "reaction energy", "definition": "The energy of the products apart less that of the reactants apart. It's negative where the step releases energy. The surface after was relaxed from this path's end, and may not be in its lowest form.", "eV": {"r²SCAN+rVV10": -2.94, "HSE06-D3(BJ)": -2.92, "rev-vdW-DF2": -2.72, "RPBE": -2.03, "ωB97M-V": -2.88}, "agreement": "The slab's 4 methods with dispersion agree on the sign, and span 0.22 eV, or 7% of r²SCAN+rVV10's value. RPBE, without dispersion, has the same sign as r²SCAN+rVV10.", "zero_point_term_to_add_eV": {"r²SCAN+rVV10": 0.07}}, {"quantity": "reaction energy to the lowest product found", "definition": "The same equation's energy, to the lowest product of a separate search over sites and conformers, which a learned potential proposed and DFT relaxed. No path to that product was calculated. This case's series take this value. Its route or site, before it relaxed: at an OH bonded to one Ta, with the proton of a neighbour, an OH bonded to one Ta. In it O97 is bonded to H101, Al103 and Ta76; O100 is bonded to Al103 and Ta83; H101 is bonded to O97; Al103 is bonded to O100, O97, C108 and C112.", "eV": {"r²SCAN+rVV10": -3.28, "HSE06-D3(BJ)": -3.31, "rev-vdW-DF2": -3.07, "RPBE": -2.56, "ωB97M-V": -3.28}, "agreement": "The slab's 4 methods with dispersion agree on the sign, and span 0.24 eV, or 7% of r²SCAN+rVV10's value. RPBE, without dispersion, has the same sign as r²SCAN+rVV10."}, {"quantity": "reaction energy before anything leaves", "definition": "The energy of the path's end less that of the reactants apart.", "eV": {"r²SCAN+rVV10": -3.11, "HSE06-D3(BJ)": -3.14, "rev-vdW-DF2": -2.88, "RPBE": -1.93, "ωB97M-V": -3.06}, "agreement": "The slab's 4 methods with dispersion agree on the sign, and span 0.26 eV, or 8% of r²SCAN+rVV10's value. RPBE, without dispersion, has the same sign as r²SCAN+rVV10.", "zero_point_term_to_add_eV": {"r²SCAN+rVV10": 0.09}}, {"quantity": "desorption energy of what leaves", "definition": "The energy of the products apart less that of the path's end. It includes the surface's relaxation afterwards, and no barrier to it was searched for.", "eV": {"r²SCAN+rVV10": 0.17, "HSE06-D3(BJ)": 0.22, "rev-vdW-DF2": 0.15, "RPBE": -0.1, "ωB97M-V": 0.18}, "agreement": "The slab's 4 methods with dispersion agree on the sign, and span 0.07 eV, or 41% of r²SCAN+rVV10's value. RPBE, without dispersion, has the opposite sign to r²SCAN+rVV10.", "zero_point_term_to_add_eV": {"r²SCAN+rVV10": -0.02}}], "rate_constants": {"about": "log₁₀ of rates in s⁻¹ over one saddle at one site, by harmonic transition-state theory. Each takes its method's energies, and r²SCAN+rVV10's quantum vibrations of the atoms that the zero-point terms cover, with those under 50 cm⁻¹ raised to that. The spread is that of the methods with dispersion. It isn't the whole error, since tunnelling, other paths, anharmonic motion and the other atoms' entropy are left out. None is given where a barrier is too low for the theory, or from a molecule that the method binds by under 3kT. They haven't been checked against measurements, and aren't rates of growth or etching.", "tables": [{"of": "From the adsorbed complex over the saddle. The molecule can desorb instead, so this doesn't rank gases by how readily they react.", "rates": [{"celsius": 100, "log10_per_second": {"r²SCAN+rVV10": 10.1, "HSE06-D3(BJ)": 7.8, "rev-vdW-DF2": 11.1, "RPBE": null, "ωB97M-V": 7.6}, "spread_in_decades": 3.5}, {"celsius": 200, "log10_per_second": {"r²SCAN+rVV10": 10.6, "HSE06-D3(BJ)": 8.7, "rev-vdW-DF2": 11.3, "RPBE": null, "ωB97M-V": 8.6}, "spread_in_decades": 2.7}, {"celsius": 300, "log10_per_second": {"r²SCAN+rVV10": 10.9, "HSE06-D3(BJ)": 9.3, "rev-vdW-DF2": 11.5, "RPBE": null, "ωB97M-V": 9.2}, "spread_in_decades": 2.3}, {"celsius": 400, "log10_per_second": {"r²SCAN+rVV10": 11.0, "HSE06-D3(BJ)": 9.8, "rev-vdW-DF2": 11.6, "RPBE": null, "ωB97M-V": 9.6}, "spread_in_decades": 2.0}]}, {"of": "Backwards from the path's end over the saddle. The molecule can desorb instead, so this doesn't rank gases by how readily they react.", "rates": [{"celsius": 100, "log10_per_second": {"r²SCAN+rVV10": -9.2, "HSE06-D3(BJ)": -10.0, "rev-vdW-DF2": -8.9, "RPBE": null, "ωB97M-V": -11.3}, "spread_in_decades": 2.4}, {"celsius": 200, "log10_per_second": {"r²SCAN+rVV10": -5.0, "HSE06-D3(BJ)": -5.7, "rev-vdW-DF2": -4.8, "RPBE": null, "ωB97M-V": -6.6}, "spread_in_decades": 1.8}, {"celsius": 300, "log10_per_second": {"r²SCAN+rVV10": -2.3, "HSE06-D3(BJ)": -2.8, "rev-vdW-DF2": null, "RPBE": null, "ωB97M-V": -3.6}}, {"celsius": 400, "log10_per_second": {"r²SCAN+rVV10": null, "HSE06-D3(BJ)": -0.8, "rev-vdW-DF2": null, "RPBE": null, "ωB97M-V": null}}]}]}, "states": {"about": "All of these are r²SCAN+rVV10's, unless a key names another method. An atom's number is its place in the cell, and a bonded neighbour is any atom within about 1.3 times the sum of the covalent radii, which at a saddle can be a mere contact. Energies count from the surface before the step, with any arriving gas far away. An imaginary wavenumber is from DFT's curvature along a direction that the optimiser's model gave, so its size is a lower limit. Stiff vibrations are the harmonic ones above 1300 cm⁻¹, of the atoms around the reacting bonds alone. A slab's gap and edges are those of the whole thin slab at its k-points, surface states and underside included, so they aren't the material's own. Where a molecule has no bound empty level, its LUMO is a state of its box. The dipole is the whole cell's, and is positive where its positive end is on top.", "in_order": [{"state": "the surface before the step", "is": "a minimum", "lengths_Å": {"O84–H102": 0.97}, "stiff_vibrations_per_cm": [3520, 3770], "bonded_neighbours_Å": {"O84": "H102 0.97, Ta83 2.09, Ta77 2.17", "O100": "H101 0.98, Ta83 1.90", "H102": "O84 0.97"}, "bader_charges_e": {"O84": -1.27, "O100": -1.2, "H102": 0.6}, "gap_eV": {"r²SCAN+rVV10": 3.77, "HSE06-D3(BJ)": 4.87}, "band_edges_from_the_vacuum_eV": {"r²SCAN+rVV10": {"highest_filled": -6.63, "lowest_empty": -2.87}, "HSE06-D3(BJ)": {"highest_filled": -7.41, "lowest_empty": -2.54}}, "dipole_e_Å": 0.37}, {"state": "the arriving gas", "is": "a molecule of AlC₃H₉", "lengths_Å": {"Al103–C108": 1.95}, "bonded_neighbours_Å": {"Al103": "C104 1.95, C108 1.95, C112 1.95", "C108": "H109 1.09, H110 1.09, H111 1.10, Al103 1.95"}, "bader_charges_e": {"Al103": 2.35, "C108": -0.75}, "homo_lumo_gap_eV": {"r²SCAN+rVV10": 5.74, "HSE06-D3(BJ)": 6.39}}, {"state": "the adsorbed complex", "is": "a minimum off the path, the lowest that was found with the gas whole, which may lie at another site", "energy_eV": -1.75, "lengths_Å": {"Al103–C108": 1.99, "Al103–O97": 1.89, "Al103–H98": 2.34}, "bonded_neighbours_Å": {"O97": "H98 0.97, Al103 1.89, Ta76 2.11", "H98": "O97 0.97", "Al103": "O97 1.89, C108 1.99, C112 1.99, C104 1.99", "C108": "H110 1.09, H109 1.09, H111 1.10, Al103 1.99"}, "bader_charges_e": {"O97": -1.38, "H98": 0.61, "Al103": 2.43, "C108": -0.69, "sum over the atoms from the gas": 0.07}, "gap_eV": {"r²SCAN+rVV10": 2.31, "HSE06-D3(BJ)": 3.22}, "dipole_e_Å": -0.15, "other_bonds_since_the_reactants": "O97–Al103 formed"}, {"state": "the path's start", "is": "a minimum", "energy_eV": -1.67, "lengths_Å": {"H102–C108": 2.06, "Al103–O100": 1.9, "O84–H102": 0.98, "Al103–C108": 2.03}}, {"state": "the saddle", "is": "a saddle", "energy_eV": -1.5, "lengths_Å": {"H102–C108": 1.46, "Al103–O100": 1.84, "O84–H102": 1.17, "Al103–C108": 2.14}, "angles_deg": {"O84–H102–C108": 168, "Al103–C108–H102": 72, "C108–Al103–O100": 110}, "imaginary_wavenumber_per_cm": 796, "bonded_neighbours_Å": {"O84": "H102 1.17, Ta83 2.01, Ta77 2.08", "O100": "H101 0.99, Al103 1.84, Ta83 2.08", "H102": "O84 1.17", "Al103": "O100 1.84, C112 1.96, C104 1.97, C108 2.14", "C108": "H110 1.09, H109 1.09, H111 1.10, Al103 2.14"}, "bader_charges_e": {"O84": -1.27, "O100": -1.41, "H102": 0.5, "Al103": 2.44, "C108": -0.66}, "gap_eV": {"r²SCAN+rVV10": 2.94, "HSE06-D3(BJ)": 3.89}, "dipole_e_Å": 0.07}, {"state": "the path's end", "is": "a minimum", "energy_eV": -3.11, "lengths_Å": {"H102–C108": 1.09, "Al103–O100": 1.85, "O84–H102": 4.63, "Al103–C108": 4.88}, "bonded_neighbours_Å": {"O84": "Ta83 1.89, Ta77 1.96", "O100": "H101 0.99, Al103 1.85, Ta83 2.11", "H102": "C108 1.09", "Al103": "O100 1.85, O64 1.90, C112 1.95, C104 1.96", "C108": "H111 1.09, H110 1.09, H109 1.09, H102 1.09"}, "bader_charges_e": {"O84": -1.21, "O100": -1.4, "H102": 0.0, "Al103": 2.46, "C108": 0.0}, "gap_eV": {"r²SCAN+rVV10": 3.07, "HSE06-D3(BJ)": 4.01}, "dipole_e_Å": 0.11, "other_bonds_since_the_reactants": "O64–Al103 formed"}, {"state": "the surface after the step", "is": "a minimum", "lengths_Å": {"Al103–O100": 1.85}, "bonded_neighbours_Å": {"O84": "Ta83 1.89, Ta77 1.97", "O100": "H101 0.98, Al103 1.85, Ta83 2.11", "Al103": "O100 1.85, O64 1.90, C112 1.95, C104 1.96"}, "bader_charges_e": {"O84": -1.21, "O100": -1.39, "Al103": 2.46}, "gap_eV": {"r²SCAN+rVV10": 3.08, "HSE06-D3(BJ)": 4.01}, "band_edges_from_the_vacuum_eV": {"r²SCAN+rVV10": {"highest_filled": -6.28, "lowest_empty": -3.21}, "HSE06-D3(BJ)": {"highest_filled": -6.89, "lowest_empty": -2.88}}, "dipole_e_Å": 0.12, "other_bonds_since_the_reactants": "O64–Al103 formed"}, {"state": "the leaving gas", "is": "a molecule of CH₄", "lengths_Å": {"H102–C108": 1.09}, "bonded_neighbours_Å": {"H102": "C108 1.09", "C108": "H102 1.09, H111 1.09, H109 1.09, H110 1.09"}, "bader_charges_e": {"H102": -0.01, "C108": 0.02}, "homo_lumo_gap_eV": {"r²SCAN+rVV10": 9.74, "HSE06-D3(BJ)": 10.18}}]}, "structures": {"about": "Positions in Å of the reacting groups and the atoms that hold them, with the vacuum along +z. The slab is periodic in its plane, so two bonded atoms may be printed a cell apart. The minima and saddles are r²SCAN+rVV10's.", "the path's start": "O64 5.68 7.24 15.19; Ta77 6.05 11.72 16.11; Ta83 4.06 8.54 15.03; O84 5.36 9.67 16.16; O100 3.52 7.70 16.81; H101 3.11 6.82 16.65; H102 5.77 9.14 16.88; Al103 4.23 7.86 18.56; C104 3.53 9.60 19.20; H105 4.15 10.08 19.98; H106 2.55 9.47 19.66; H107 3.38 10.33 18.40; C108 6.25 7.83 18.40; H109 6.84 8.75 18.30; H110 6.63 7.12 17.66; H111 6.54 7.45 19.38; C112 3.57 6.20 19.39; H113 3.85 6.11 20.44; H114 2.48 6.12 19.36; H115 3.96 5.30 18.89", "the saddle": "O64 5.70 7.23 15.21; Ta77 5.99 11.64 16.09; Ta83 4.10 8.58 15.04; O84 5.31 9.68 16.21; O100 3.57 7.71 16.85; H101 3.16 6.83 16.69; H102 5.72 9.02 17.10; Al103 4.45 7.87 18.46; C104 3.73 9.45 19.41; H105 4.42 9.86 20.15; H106 2.82 9.20 19.95; H107 3.45 10.25 18.72; C108 6.50 8.32 18.11; H109 6.95 9.23 18.52; H110 7.16 7.91 17.34; H111 6.57 7.59 18.93; C112 4.39 6.07 19.23; H113 4.89 6.00 20.20; H114 3.37 5.71 19.37; H115 4.88 5.34 18.57", "the path's end": "O64 5.69 7.04 15.51; Ta77 5.96 11.54 16.08; Ta83 4.05 8.64 15.06; O84 5.31 9.69 16.02; O100 3.59 7.64 16.86; H101 2.97 6.89 16.68; H102 9.24 7.62 17.33; Al103 5.21 6.88 17.34; C104 6.27 8.06 18.48; H105 6.93 8.69 17.89; H106 6.89 7.51 19.20; H107 5.60 8.70 19.07; C108 10.00 7.43 18.09; H109 10.02 8.26 18.80; H110 10.97 7.33 17.62; H111 9.75 6.51 18.61; C112 4.94 5.01 17.86; H113 5.86 4.54 18.21; H114 4.25 4.99 18.71; H115 4.51 4.39 17.08"}, "run_times": ["search for the step's paths with the learned potential PET-MAD and D3(BJ) (115 atoms): 5,180 s on 16 vCPUs (AMD EPYC).", "first guesses at the step's saddles with the learned potential PET-MAD and D3(BJ) (115 atoms): 432 s on 16 vCPUs (AMD EPYC).", "searches for saddles and their ends with a learned potential, and not DFT, 3 runs (115 atoms): 37 to 201 s each on one shared H100.", "turning groups about their bonds, with no energies: 2 s on 4 vCPUs (AMD EPYC).", "relaxations with a learned potential, and not DFT, 2 runs (110 to 115 atoms): 35 to 44 s each on one shared H100.", "checks of the proposed structures with the learned potential PET-MAD and D3(BJ), 2 runs (115 atoms): 56 to 504 s each on 8 vCPUs (AMD EPYC, Intel Xeon).", "r²SCAN+rVV10 relaxation in our DFT code, with the learned potential PET-MAD choosing the steps, 11 runs (102 to 115 atoms): 59 to 291 s each on 16 vCPUs (AMD EPYC, Intel Xeon).", "r²SCAN+rVV10 single point in our DFT code, with a search for lower electronic states, 14 runs (102 to 115 atoms): 101 to 433 s each on 16 vCPUs (AMD EPYC, Intel Xeon, Intel Xeon Platinum 8375C).", "r²SCAN+rVV10 relaxation of a molecule in our DFT code, with the learned potential PET-MAD choosing the steps, 3 runs (5 to 13 atoms): 21 to 60 s each on 8 vCPUs (AMD EPYC, Intel Xeon).", "r²SCAN+rVV10 single point of a molecule in our DFT code, with a search for lower electronic states, 3 runs (5 to 13 atoms): 16 to 64 s each on 8 vCPUs (AMD EPYC, Intel Xeon).", "r²SCAN+rVV10 search for saddles and their ends in our DFT code, with the learned potential PET-MAD choosing the steps (115 atoms): 2,820 s on 16 vCPUs (Intel Xeon).", "search for the lowest product with the learned potential PET-MAD and D3(BJ) (115 atoms): 564 s on 16 vCPUs (AMD EPYC).", "rev-vdW-DF2 single point in our DFT code, with a search for lower electronic states, 2 runs (102 to 110 atoms): 95 to 159 s each on 16 vCPUs (Intel Xeon).", "RPBE single point in our DFT code, with a search for lower electronic states, 2 runs (102 to 110 atoms): 51 to 53 s each on 16 vCPUs (Intel Xeon).", "HSE06-D3(BJ) single point in our DFT code, with a search for lower electronic states, 2 runs (102 to 110 atoms): 19 to 23 s each on one H100.", "ωB97M-V single point in our DFT code, with a search for lower electronic states, 2 runs (102 to 110 atoms): 38 to 47 s each on one H100.", "rev-vdW-DF2 single point of a molecule in our DFT code, with a search for lower electronic states, 2 runs (5 to 13 atoms): 18 s each on 8 vCPUs (AMD EPYC).", "RPBE single point of a molecule in our DFT code, with a search for lower electronic states, 2 runs (5 to 13 atoms): 9 to 10 s each on 8 vCPUs (AMD EPYC).", "HSE06-D3(BJ) single point of a molecule in our DFT code, with a search for lower electronic states, 2 runs (5 to 13 atoms): 17 to 23 s each on 8 vCPUs (AMD EPYC).", "ωB97M-V single point of a molecule in our DFT code, with a search for lower electronic states, 2 runs (5 to 13 atoms): 52 to 65 s each on 8 vCPUs (AMD EPYC).", "rev-vdW-DF2 single points on 4 structures in our DFT code, with a search for lower electronic states (115 atoms): 331 s on 16 vCPUs (Intel Xeon).", "RPBE single points on 4 structures in our DFT code, with a search for lower electronic states (115 atoms): 190 s on 16 vCPUs (AMD EPYC).", "HSE06-D3(BJ) single points on 4 structures in our DFT code, with a search for lower electronic states (115 atoms): 101 s on one H100.", "ωB97M-V single points on 4 structures in our DFT code, with a search for lower electronic states (115 atoms): 173 s on one H100.", "r²SCAN+rVV10 force constants by finite differences in our DFT code, 5 runs (102 to 115 atoms): 424 to 2,606 s each on 16 vCPUs (AMD EPYC, Intel Xeon, Intel Xeon 6975P-C).", "r²SCAN+rVV10 force constants by finite differences in our DFT code, 2 runs (5 to 13 atoms): 98 to 294 s each on 8 vCPUs (AMD EPYC)."]}